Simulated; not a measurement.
{"step": "SiCl3OH* → SiCl2OH* + Cl*", "face": "Mo₅Si₃(110)", "about": "Part of a network of reactions for the thermal atomic layer deposition of Mo5Si3 on itself. The slab was cut from the crystal at rev-vdW-DF2's lattice (a = 9.661, c = 4.905 Å), and is 6.8 Å thick, with its lowest 39% of atoms held and Si outermost. In rev-vdW-DF2 it had the lowest surface energy of 18 endings of 3 low-index faces that aren't polar, each in its smallest cell, at chemical potentials midway between those of the film's equilibria with its two neighbouring solids. In rev-vdW-DF2's tests of this slab with Cl, CO and an adatom, a finer k-mesh than the energies' moved an energy of adsorption by up to 0.01 eV (0.7%), a wider cell (where the site was the same) by 0.010 eV (0.5%), and more held layers by 0.11 eV (5.8%), where the percentages are of those energies' mean size.", "method": "Plane-wave PAW DFT in our DFT code. rev-vdW-DF2 made the structures and vibrations, from starts that learned potentials proposed, and r²SCAN+rVV10, optB88-vdW and RPBE are single points on those structures. optB88-vdW is close kin to rev-vdW-DF2, so their agreement shows little, and RPBE has no dispersion, so it binds large fragments too weakly. A star marks what is adsorbed. Each fragment is alone in its cell on a clean face, where a film that grows is crowded and rough. Energies are electronic, with no zero-point energy unless they say so. The slab is Mo30Si24, with its lowest 21 atoms held, in a cell of 1.01 nm² by 25 Å, with a dipole correction. Its k-mesh is 2×2 shifted for structures and 3×3 for energies, which are extrapolated from a Gaussian smearing of 0.2 eV. Each energy had a search for lower electronic states. rev-vdW-DF2's also tested for a magnet, and the other methods have spin only where it found one. Wavenumbers are with the slab held still, so by the reduced mass the stretch of a bond to one of its atoms is too low, by up to about half where that atom is much the lighter. Reactants and products are each at their lowest found, and apart, from runs that aren't among those timed here. For a metal complex that any cycle doses, a whole silane, H2, O2, O3 and N2O, that is only among the forms in which it lands from the gas. Free molecules and solids were relaxed in rev-vdW-DF2 too, in cells and meshes of their own, and each method has one cutoff for them and the slab. Atoms count as bonded within 1.22 times the sum of their covalent radii plus 0.1 Å, and hollows of different stacking aren't told apart.", "search": "The learned potential PET-MAD began 18 scans and 40 guesses with the bonds half made, and refined the lowest, which it also tried at 24 other places. Another learned potential climbed from 32 copies of the lowest tops. DFT tried 4 of the lowest paths, and a lower one may exist. Moves between sites and conformers are taken to be faster than the step. One calculator jumped between all these structures, which is the likely cause of any warning on its trajectory's energy.", "known_errors": ["Against 15 barriers of small molecules on Ru, Rh, Ir and NiAl, derived from measurements (three are those of functionals that match molecular beams, one of them RPBE), the mean absolute error was 0.41 eV (46% of the mean size) in rev-vdW-DF2, 0.50 (55%) in r²SCAN+rVV10, 0.35 (39%) in optB88-vdW and 0.16 (18%) in RPBE. On average rev-vdW-DF2 put the 7 from the gas 0.56 eV (77%) too low, the 5 splittings on the surface 0.29 eV (31%) too low and the 3 recombinations 0.28 eV (22%) too high. In rev-vdW-DF2, 29 differences between them of over 0.2 eV (0.87 on average) were 58% off, and 86% had the right sign. So rev-vdW-DF2 missed our pass mark (0.2 eV and 25%, with differences under 50% off and 85% right in sign). RPBE met it. Trends between faces are barely tested. No measured case had a halogen, a precursor or a large ligand, or was on Mo or a silicide.", "A random 162 steps were searched again on PET-MAD alone, about three times as hard and from another seed. In rev-vdW-DF2 its top was over 0.1 eV lower (about 14% of a typical barrier) in 24, and that much higher in 11. Only 10 of the lower ones were converged saddles that lead to the products, and those were at most 0.5 eV lower.", "As a test of the program alone, VASP made r²SCAN+rVV10 single points on the same structures for 1099 steps of smaller fragments without spin. Its barriers differed from our DFT code's by a mean 0.004 eV (0.6% of their mean size), and by at most 0.03."], "outcome": "The top is a saddle that was converged on DFT's forces, with a negative curvature along its mode. DFT relaxations from its two sides gave the structures before and after it. Those could stop at 0.05 eV/Å, so either may be a shelf and no true minimum.", "top_above_the_reactants_eV": {"rev-vdW-DF2": 0.6, "r²SCAN+rVV10": 0.68, "optB88-vdW": 0.65, "RPBE": 0.86, "range": "0.26 eV, 37% of their mean size (0.08 eV without RPBE)"}, "top_above_the_free_molecule_eV": {"rev-vdW-DF2": 0.11, "r²SCAN+rVV10": 0.18, "optB88-vdW": 0.05, "RPBE": 1.01, "range": "0.96 eV, 284% of their mean size (0.13 eV without RPBE)", "signs": "agree"}, "reaction_energy_eV": {"rev-vdW-DF2": -1.65, "r²SCAN+rVV10": -1.66, "optB88-vdW": -1.6, "RPBE": -0.96, "range": "0.70 eV, 48% of their mean size (0.06 eV without RPBE)", "signs": "agree"}, "rates": {"about": "By transition-state theory, at kT/h over the highest in free energy of the top and the two sides, with no tunnelling, diffusion or count of equivalent paths. Where two fragments meet, a constant is per site, and is to be multiplied by both coverages. The adsorbate's atoms vibrate harmonically on a rigid slab, with imaginary modes and those under 50 cm⁻¹ raised to that, which understates the entropy of what is loosely bound.", "°C": [200, 300, 400], "forward": {"rev-vdW-DF2_zero_point_change_to_the_top_eV": -0.01, "rev-vdW-DF2_prefactor_over_the_top_at_300_°C_per_s": "9.8e+11", "log10_rate_constant_per_s": {"rev-vdW-DF2": [5.7, 6.8, 7.6], "r²SCAN+rVV10": [4.8, 6.1, 7.0], "optB88-vdW": [5.1, 6.3, 7.2], "RPBE": [2.8, 4.5, 5.6], "range": [2.9, 2.3, 2.0], "range_without_RPBE": [0.9, 0.7, 0.6]}}, "backward": {"rev-vdW-DF2_zero_point_change_to_the_top_eV": -0.01, "rev-vdW-DF2_prefactor_over_the_top_at_300_°C_per_s": "1.2e+13", "log10_rate_constant_per_s": {"rev-vdW-DF2": [-10.8, -6.6, -3.7], "r²SCAN+rVV10": [-11.7, -7.4, -4.3], "optB88-vdW": [-10.8, -6.6, -3.7], "RPBE": [-6.3, -2.9, -0.5], "range": [5.4, 4.5, 3.8], "range_without_RPBE": [0.9, 0.8, 0.6]}}, "from_the_gas": {"about": "Of an ideal gas that is trapped at every collision, and then either leaves or takes this step, on 15 sites a nm².", "collisions_per_site_and_s_at_10_Pa": [6600.0, 6000.0, 5500.0], "log10_chance_per_collision": {"rev-vdW-DF2": [-6.5, -6.1, -5.8], "r²SCAN+rVV10": [-7.2, -6.7, -6.3], "optB88-vdW": [-5.9, -5.6, -5.4], "RPBE": [-16.1, -14.0, -12.5], "range": [10.2, 8.4, 7.1], "range_without_RPBE": [1.3, 1.1, 0.9]}}}, "in_rev-vdW-DF2": {"apart": {"SiCl3OH*": "no bond to the slab", "Cl*": "Cl to 2 Mo", "SiCl2OH*": "O to 1 Mo; Si to 2 Mo"}, "along_the_path": {"before": {"eV_against_the_top_on_the_structures_mesh": -0.44, "parting_Si3–Cl6_Å": 2.05, "bonded": "no bond to the slab"}, "top": {"eV_against_the_top_on_the_structures_mesh": 0.0, "parting_Si3–Cl6_Å": 2.19, "bonded": "Cl to 1 Mo"}, "after": {"eV_against_the_top_on_the_structures_mesh": -1.57, "parting_Si3–Cl6_Å": 4.01, "bonded": "Si to 1 Si; Cl to 2 Mo"}}, "at_the_top": {"bonds_to_the_slab_Å": {"Cl6–Mo(s)": [2.58]}, "own_bonds_Å": {"O1–H2": 0.98, "O1–Si3": 1.65, "Si3–Cl4": 2.1, "Si3–Cl5": 2.06, "Si3–Cl6": 2.19}, "bader_charge_e": -0.24, "bader_charges_e": {"O1": -1.38, "H2": 0.58, "Si3": 2.73, "Cl4": -0.73, "Cl5": -0.73, "Cl6": -0.7}, "work_function_eV": {"clean": 4.92, "with_it": 4.86}, "d_band_centre_of_the_bonded_atoms_when_clean_eV": -0.32, "largest_move_of_a_slab_atom_Å": 0.13, "wavenumbers_cm-1": "83i 23 37 53 72 98 137 166 202 234 243 338 364 447 510 837 905 3615", "structure_Å": "O1 0.00 0.00 2.90; H2 0.24 -0.44 3.74; Si3 0.47 1.58 2.83; Cl4 1.50 1.78 4.65; Cl5 -0.97 3.05 3.01; Cl6 2.16 2.26 1.61; Mo(s) 1.72 1.79 -0.89"}}, "notes": ["SiCl3OH* is taken as it lands from the gas, with no full bond from its Si to the slab. A form with one may be much lower, and may be the one in which it lands on another face.", "In RPBE the reactant lies above the free molecule at this structure, so that method's rates here mean little."], "run_times": ["a search for a fragment's poses with the learned potential PET-MAD (60 atoms): 621 s on 16 vCPUs (AMD EPYC).", "a search for a step's saddles with the learned potential PET-MAD (60 atoms): 911 s on 16 vCPUs (AMD EPYC).", "rev-vdW-DF2 search for a saddle and its ends in our DFT code, with the learned potential PET-MAD choosing the steps, 2 runs (60 atoms): 286 to 2,538 s each on 16 vCPUs (AMD EPYC).", "rev-vdW-DF2 relaxation of a slab in our DFT code (54 atoms): 20 s on 16 vCPUs (AMD EPYC).", "rev-vdW-DF2 single point on a slab in our DFT code, with a search for lower electronic states, 3 runs (54 to 60 atoms): 17 to 372 s each on 16 vCPUs (AMD EPYC, Intel Xeon).", "r²SCAN+rVV10 single point on a slab in our DFT code, with a search for lower electronic states, 2 runs (54 to 60 atoms): 51 to 123 s each on 16 vCPUs (AMD EPYC).", "optB88-vdW single point on a slab in our DFT code, with a search for lower electronic states, 2 runs (54 to 60 atoms): 41 to 46 s each on 16 vCPUs (AMD EPYC, Intel Xeon).", "RPBE single point on a slab in our DFT code, with a search for lower electronic states, 2 runs (54 to 60 atoms): 28 to 41 s each on 16 vCPUs (AMD EPYC, Intel Xeon).", "searches for saddles and their ends with a learned potential, and not DFT (60 atoms): 29 s on one shared H100.", "rev-vdW-DF2 force constants of an adsorbate by finite differences in our DFT code (60 atoms): 689 s on 16 vCPUs (Intel Xeon)."]}